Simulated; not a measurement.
{"formula": "Al4SnO7", "space_group": "Pmn2_1", "property": "effective masses", "method": {"name": "r²SCAN without spin–orbit coupling or phonons, as the bare bands' conductivity masses, averaged over each edge's carriers at 300 K", "program": "The DFT code and BoltzTraP2 26.3.1", "known_error": "We have no test on bands as narrow as its holes', whose masses depend strongly on the functional, and whose real carriers often hop as small polarons, while in our tests the electrons' masses of 12 semiconductors were 8% off HSE06's."}, "notes": ["A carrier's mass is the harmonic mean over directions.", "The distance to the next band is the least at one k-point, among the states within 0.1 eV of the edge.", "Coordinates of k are in the reciprocal axes of the conventional cell.", "The remaining notes are on the crystal's structure and ground state.", "The gap in r²SCAN is typically 20 to 30% too narrow, by our tests."], "values": {"electron_mass_mₑ": 0.66, "electron_masses_by_direction_mₑ": {"along c": 0.63, "along a": 0.65, "along b": 0.72}, "electron_density_of_states_mass_mₑ": 0.65, "effective_density_of_conduction_states_at_300_K_per_cm3": 1.3e+19, "conduction_bottom_at": "Γ", "distance_to_the_next_conduction_band_eV": 0.69, "hole_mass_mₑ": 3.3, "hole_masses_by_direction_mₑ": {"along b": 2.1, "along c": 3.1, "along a": 10}, "hole_density_of_states_mass_mₑ": 3.8, "effective_density_of_valence_states_at_300_K_per_cm3": 1.9e+20, "valence_top_at": "zone-boundary point k = (0, 0.5, 0)", "distance_to_the_next_valence_band_eV": 0.0}, "structure": {"cell": {"a": 12.64, "b": 5.177, "c": 4.966}, "sites": [["Al", "4b", 0.1207, 0.1699, 0], ["Al", "4b", 0.2443, 0.6732, 0.0139], ["Sn", "2a", 0, 0.6663, 0.3401], ["O", "2a", 0, 0.3104, 0.1005], ["O", "4b", 0.1237, 0.8375, 0.0835], ["O", "4b", 0.1479, 0.1957, 0.6646], ["O", "4b", 0.2199, 0.3643, 0.1676]], "relaxed_in": "r²SCAN", "starting_structure": "a calculated one from the Alexandria database"}, "ground_state": {"method": "r²SCAN", "program": "dft", "energy_above_hull_meV_per_atom": 110, "magnetic_order": "none"}, "run_times": {"this_property": ["r²SCAN single point with band energies, 6 runs (24 atoms, 32 k-points): from 10 s (bands at 31 k-points) to 29 s (bands at 320 k-points) on 16 vCPUs (AMD EPYC), summing to 2.1 min.", "BoltzTraP2, band interpolation and Boltzmann transport (24 atoms, 4 bands, 513 irreducible k-points): 17 s on 4 vCPUs (AMD EPYC).", "Together these used 36 vCPU-minutes."]}}